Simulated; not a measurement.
{"formula": "Hf4MoPd", "space_group": "P4/mmm", "property": "electric field gradients and quadrupole couplings", "method": {"name": "r²SCAN", "program": "our DFT code", "known_error": "In our tests on 74 crystals, 83 quadrupole couplings of various elements lay typically 10% from the measured ones, and within 25% four times in five, though small ones can be far off."}, "notes": ["The gradients are for atoms at rest. Vzz is the tensor's principal value of largest size. A coupling is the size of eQVzz/h, for the isotope's tabulated quadrupole moment Q (Stone, IAEA, INDC(NDS)-0833, 2021). A site's number counts its element's sites in the structure's order.", "Spin–orbit coupling is left out, which can move the gradients at and beside Hf. In our tests it moved some heavy elements' by next to nothing, and Bi's in Bi₂Se₃ by over half.", "The gradient at Pd is what is left of large parts that cancel. In our repeats of gradients over 0.3 × 10²¹ V/m² that passed our other checks, our DFT code's and VASP's sizes differed by over a quarter at 3 of 36 sites of Pd and 12 of 55 of Pt."], "caution": "Some of these results are doubtful; see the notes after them.", "values": {"sites": {"Hf1": {"Vzz_1e21_V_per_m2": 4.57, "asymmetry": 0.0, "Vzz_axis": "along c", "isotope": "177Hf", "quadrupole_coupling_size_MHz": 372, "highest_NQR_line_MHz": 79.7}, "Hf2": {"Vzz_1e21_V_per_m2": 15.7, "asymmetry": 0.0, "Vzz_axis": "along c (towards a neighbouring Hf)", "isotope": "177Hf", "quadrupole_coupling_size_MHz": 1283, "highest_NQR_line_MHz": 275}, "Mo": {"Vzz_1e21_V_per_m2": 5.08, "asymmetry": 0.0, "isotope": "95Mo", "quadrupole_coupling_size_MHz": 2.7, "highest_NQR_line_MHz": 0.811}, "Pd": {"Vzz_1e21_V_per_m2": -6.92, "asymmetry": 0.0, "isotope": "105Pd", "quadrupole_coupling_size_MHz": 110, "highest_NQR_line_MHz": 33.1}}}, "structure": {"cell": {"a": 3.346, "c": 10.313}, "sites": [["Hf", "2g", 0, 0, 0.3414], ["Hf", "2h", 0.5, 0.5, 0.1525], ["Mo", "1a", 0, 0, 0], ["Pd", "1d", 0.5, 0.5, 0.5]], "relaxed_in": "r²SCAN", "starting_structure": "a calculated one from the Alexandria database"}, "ground_state": {"method": "r²SCAN", "program": "our DFT code", "energy_above_hull_meV_per_atom": 90, "magnetic_order": "none"}, "notes_on_the_results": {"notes": ["At Mo and Pd, a coarser mesh of k-points may change the gradient by up to a quarter, or by 0.04 × 10²¹ V/m² where it is small."]}, "run_times": {"this_property": ["Our DFT code, r²SCAN single point with electric field gradients (6 atoms, 3,380 k-points): 20 s on 16 vCPUs (AMD EPYC).", "Our DFT code, r²SCAN single point with electric field gradients (6 atoms, 1,568 k-points): 57 s on 4 vCPUs (Intel Xeon).", "Together these used 9.1 vCPU-minutes."]}}